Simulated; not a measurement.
{"formula": "Yb2VF8", "space_group": "P-1", "property": "relaxed structure and formation energy", "method": {"name": "r²SCAN+U (U = 1 eV on V)", "program": "dft", "known_error": "On oxides and halides with a U in our tests, it missed measured formation enthalpies by 0.03 eV per atom and volumes by 1% on average."}, "notes": ["The values with spin–orbit coupling rest on a further run, with no atom moved and the spins started along c. All the others leave it out.", "The hull is built from a list of measured and predicted phases of these elements, in the same method. Most of those were relaxed by a learned potential and then loosely by DFT, which in a few left the potential's cell as it was.", "The energies of the metals with a U, and of O₂, F₂ and Cl₂, each have a shift that is fitted to measured formation enthalpies.", "In our tests on fluorides of Cr and Co, the method favoured the metal's higher valence by about 0.2 eV per metal atom, which bears on the energy above the hull.", "The states at the Fermi level are averaged over about 0.1 eV.", "A label such as F1 counts that element's sites, in the structure's order.", "The crystal's structure is within 0.1 Å of space group C2/m.", "The formation energy is relative to fcc Yb, V's fitted energy and F₂'s fitted energy.", "Our list of phases has no other structure of this formula, so none was compared.", "r²SCAN binds trivalent Yb too weakly, by about 0.6 eV for each Yb atom beyond its usual error, and divalent YbCl₂ by 0.4, in our tests against measurement. It also puts Yb's filled 4f levels too high, which narrows the gap of a compound of divalent Yb or closes it.", "r²SCAN+U can choose the wrong magnetic order, or give one to a crystal that really has none.", "With a U, an order of the d orbitals can distort a crystal far more than it really does."], "caution": "Some of these results are doubtful; see the notes after them.", "values": {"formation_energy_eV_per_atom": -3.894, "energy_above_hull_meV_per_atom": 0, "band_gap_eV": 0.0, "states_at_fermi_level_per_eV_per_atom": 1.04, "unenhanced_sommerfeld_coefficient_mJ_per_K2_per_mol_of_atoms": 2.44, "density_g_per_cm3": 6.33, "volume_Å3_per_atom": 13.09, "magnetic_order": "antiferromagnetic", "kind_of_order_is_decided_in_this_method": false, "net_moment_μB_per_formula_unit": 0.0, "formation_energy_with_spin_orbit_eV_per_atom": -3.904, "band_gap_with_spin_orbit_eV": 0.0, "states_at_fermi_level_with_spin_orbit_per_eV_per_atom": 1.06, "dimensions_of_bonding": 3, "is_polar": false, "nearest_neighbours_Å": {"V–F": 1.88, "Yb–F": 2.2}, "neighbours": {"Yb": "8 F at 2.20 to 2.45 Å [YbF₈ triangular dodecahedron]", "V": "6 F (2 at 1.88, 2 at 1.96 and 2 at 2.01 Å) [VF₆ octahedron, angles 85 to 95°]", "F1": "3 Yb (1 at 2.27, 1 at 2.34 and 1 at 2.43 Å)", "F2": "1 V at 1.88 Å and 1 Yb at 2.20 Å", "F3": "1 V at 1.96 Å and 2 Yb at 2.28 and 2.45 Å", "F4": "1 V at 2.01 Å and 2 Yb at 2.25 and 2.38 Å"}, "shortest_distances_of_other_pairs_Å": {"Yb–V": 3.48, "Yb–Yb": 3.74}, "lowest_mixture_of_other_formulas": [{"formula": "YbVF5", "space_group": "C2/c", "share_of_atoms": 0.636, "formation_energy_eV_per_atom": -3.675, "structure_is_by_analogy": true}, {"formula": "YbF3", "space_group": "Pnma", "share_of_atoms": 0.364, "formation_energy_eV_per_atom": -4.139, "structure_is_from": "the Materials Project"}], "energy_above_that_mixture_meV_per_atom": -51}, "structure": {"cell": {"a": 4.522, "b": 5.877, "c": 5.975, "alpha": 73.72, "beta": 74.91, "gamma": 74.75}, "sites": [["Yb", "2i", 0.3722, 0.3296, 0.3333], ["V", "1a", 0, 0, 0], ["F", "2i", 0.1958, 0.5864, 0.5835], ["F", "2i", 0.2425, 0.1287, 0.1266], ["F", "2i", 0.2629, 0.6733, 0.0487], ["F", "2i", 0.2663, 0.0472, 0.6702]], "relaxed_in": "r²SCAN+U (U = 1 eV on V)", "before_relaxation": {"source": "a guess, made by putting other elements into another crystal's structure, and relaxing or resizing it with learned potentials", "space_group": "C2/m", "cell": {"a": 9.467, "b": 7.104, "c": 4.496, "beta": 109.68}, "sites": [["Yb", "4i", 0.331, 0, 0.6274], ["V", "2a", 0, 0, 0], ["F", "4i", 0.1272, 0, 0.7537], ["F", "4i", 0.4149, 0, 0.1944], ["F", "8j", 0.1423, 0.1891, 0.2638]]}}, "notes_on_the_results": {"notes": ["DFT reaches this structure both by itself and after a learned potential has taken the relaxation's first steps. No distortion of lower symmetry was looked for, except any that an order of spins or orbitals brings, so the crystal may be unstable against one.", "The crystal's relaxation began in space group C2/m with 11 atoms in the primitive cell, and didn't keep that symmetry.", "Through its 8 F, Yb shares edges with 4 Yb and 1 V, and corners with 2 Yb and 3 V. Through its 6 F, V shares edges with 2 Yb, and corners with 6 Yb.", "The magnetic order is undecided, since the lowest states are too close to rank with confidence.", "The pattern of the opposed spins is in doubt, since the order that was lowest in rougher runs seems to lack a change of structure by which the ground state gained.", "Occupations of the d shells' natural orbitals, out of 1 for each spin, with U = 1 eV on V: V, majority 0.99 × 2, 0.22, 0.21, 0.16 and minority 0.18, 0.15, 0.09, 0.07, 0.05.", "The electrons with a U may settle in several states, and this is the lowest that a search found in this cell. The orbitals with a U have less symmetry than the starting structure, and the atoms were free to follow.", "Any gap is under 0.05 eV. Its Fermi level lies less than 0.1 eV above a gap of about 0.6 eV, with 2 electrons between them for every 22 atoms.", "The crystal comes out as a metal with its U, which suits insulators: a U favours moments, and an order of charges or orbitals that would open a gap can be missed."]}, "run_times": {"relaxation_and_ground_state": ["The learned potential PET-OMat, first guess at the structure, which DFT may not use (11 atoms): 12 s on 4 vCPUs (AMD EPYC).", "r²SCAN+U single point, 5 runs (11 atoms): from 65 s (64 k-points, spin-polarised) to 12 min (75 k-points, spin-polarised) on 4 vCPUs, summing to 23 min.", "r²SCAN+U single point, 24 runs (spin-polarised): from 20 s (22 atoms, 96 k-points, light settings) to 42 min (22 atoms, 112 k-points, light settings) on 16 vCPUs, summing to 4.7 h.", "r²SCAN+U single point, 2 runs (22 atoms, 360 k-points, spin-polarised): 27 to 61 min each on 32 vCPUs.", "r²SCAN+U search for the lowest filling of the orbitals, 3 runs (spin-polarised, light settings): from 85 s (11 atoms, 18 k-points) to 22 min (22 atoms, 12 k-points) on 4 vCPUs, summing to 28 min.", "r²SCAN+U relaxation, 4 runs (11 atoms, spin-polarised): from 2.4 min (120 k-points, 5 steps) to 12 min (288 k-points, 10 steps) on 16 vCPUs, summing to 21 min.", "r²SCAN+U relaxation, 3 runs (spin-polarised): from 18 min (11 atoms, 704 k-points, 5 steps) to 91 min (22 atoms, 360 k-points, 6 steps) on 32 vCPUs, summing to 2.6 h.", "r²SCAN+U relaxation, with its SCF unconverged, 2 runs (22 atoms, spin-polarised): 4.2 min (144 k-points) and 7.1 min (360 k-points) on 16 vCPUs.", "r²SCAN+U single point, with its SCF unconverged, 2 runs (22 atoms, 360 k-points, spin-polarised): 2.9 to 19 min each on 16 vCPUs.", "r²SCAN+U single point with band energies, with its SCF unconverged, 2 runs (22 atoms, 360 k-points, bands at 401 k-points, spin-polarised): 7.5 to 19 min each on 16 vCPUs (Intel Xeon).", "r²SCAN+U single point with band energies (22 atoms, 360 k-points, bands at 401 k-points, spin-polarised): 40 min on 32 vCPUs (Intel Xeon).", "r²SCAN+U single point with density of states (22 atoms, 75 k-points, 600-point k-mesh for the density of states, spin-polarised): 58 min on 16 vCPUs (Intel Xeon).", "r²SCAN+U+SOC single point with density of states, with its SCF unconverged (22 atoms, 75 k-points, 600-point k-mesh for the density of states): 23 min on 16 vCPUs (Intel Xeon).", "r²SCAN+U+SOC single point with density of states (22 atoms, 75 k-points, 600-point k-mesh for the density of states): 52 min on 32 vCPUs (AMD EPYC).", "Together these used 301 vCPU-hours."]}}